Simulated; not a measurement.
{"formula": "Mg3IrCu2In3", "space_group": "P-62m", "property": "orbital make-up of the electronic states", "method": {"name": "r²SCAN, with Löwdin's projections of the states", "program": "our DFT code", "known_error": "In our tests on 61 crystals, our DFT code and VASP agreed within 0.05 eV on a centre and 1 point on a share nine times in ten, but another choice of orbitals often changes a share by 10 to 60% of itself, and typically moves a centre by 0.1 eV, or by 0.3 for an early metal's d and 0.7 for a metal's p."}, "notes": ["Our DFT code projects the states on free atoms' orbitals, made orthogonal by Löwdin's method, and our own script averages over energy, so counts and shares are approximate.", "A shell's centre is the mean energy of the middle 80% of its filled states, over all its element's atoms, and its marks are the means around their 10% and 90% points. Its count includes its share of the bonds, so a formally empty shell has one too.", "Energies are from the Fermi level, and states are counted down to −12 eV, or −17 for In 5s and In 5p. A shell may have gaps between its marks, so its centre is a mean and needn't be a level. Weight in a distant band can pull a mark far out, and the centre too.", "Densities of states are of both spins, and are converged to about 5%, except beside narrow peaks and in dips. Those at the Fermi level are averaged over about 0.1 eV, so beside a steep edge they take in its tail.", "The rest of the states lies in shells that aren't named, such as most elements' outer s, or in no orbital, as between the atoms. Most metals' empty p shells aren't projected on, so their neighbours' counts and shares take in part of that weight.", "These states are calculated without spin–orbit coupling, which would split In 5p and Ir 5d."], "structure": {"cell": {"a": 7.647, "c": 3.185}, "sites": [["Mg", "3f", 0.2761, 0, 0], ["Ir", "1b", 0, 0, 0.5], ["Cu", "2c", "1/3", "2/3", 0], ["In", "3g", 0.6243, 0, 0.5]], "relaxed_in": "r²SCAN", "starting_structure": "a calculated one from the Alexandria database"}, "values": {"filled_shells": {"Ir 5d": {"electrons_per_atom": 8.5, "centre_eV": -2.36, "lower_mark_eV": -3.8, "upper_mark_eV": -1.1}, "Cu 3d": {"electrons_per_atom": 9.8, "centre_eV": -3.21, "lower_mark_eV": -3.8, "upper_mark_eV": -2.6}, "In 5s": {"electrons_per_atom": 1.4, "centre_eV": -5.79, "lower_mark_eV": -8.6, "upper_mark_eV": -1.4}, "In 5p": {"electrons_per_atom": 2.7, "centre_eV": -3.32, "lower_mark_eV": -6.8, "upper_mark_eV": -0.6}}, "states_at_the_fermi_level_per_eV_per_atom": 0.31, "mean_states_per_eV_per_atom_in_ranges_from_the_fermi_level": {"−1.5 to 0 eV": 0.43, "−0.3 to 0 eV": 0.35, "0 to 0.3 eV": 0.26, "0 to 1.5 eV": 0.3}, "shares_at_the_fermi_level_percent": {"In 5p": 42, "Ir 5d": 15, "In 5s": 12, "Cu 3d": 6, "the rest": 24}, "states_at_the_fermi_level_per_eV_per_atom_of_its_element": {"Ir 5d": 0.44, "Cu 3d": 0.082, "In 5s": 0.11, "In 5p": 0.4}}, "ground_state": {"method": "r²SCAN", "program": "our DFT code", "energy_above_hull_meV_per_atom": 73, "magnetic_order": "none"}, "notes_on_the_results": {"notes": ["Within 1.5 eV of the Fermi level the density of states, per eV and atom and averaged over about 0.1 eV, is highest (0.77) at −1.30 eV. Within 1.5 eV of the Fermi level it is lowest (0.24) at +0.15 eV."]}, "run_times": {"this_property": ["Our DFT code, r²SCAN single point with density of states (9 atoms, 396 k-points, 2,100-point k-mesh for the density of states): 20 s on 16 vCPUs (AMD EPYC)."]}}